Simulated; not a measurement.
{"formula": "Al5P3S3", "space_group": "Pmm2", "property": "phonon spectrum", "method": {"name": "harmonic phonons by finite displacements in r²SCAN", "program": "The DFT code for the forces and phonopy 4.13 for the interpolation, with our own scripts for the force constants and sums", "known_error": "In our tests of r²SCAN on insulators without moments, the highest optical frequency at Γ, without any longitudinal shift, was typically 1.3% from the measured one (91 crystals) and the entropy at 298 K 1.2% (62), with nine in ten within about 6 and 4%, but one soft polar mode was 30% too low."}, "notes": ["The force constants are from frozen waves at 10 distinct wavevectors, on a superlattice that is at least 13 Å across.", "The LO–TO splitting is from Born charges and ε∞ found by perturbation theory with r²SCAN.", "The optical frequencies at Γ are without the shift of the longitudinal modes.", "The sums over the modes are given whether or not the crystal survives to each temperature, and leave out anharmonicity and thermal expansion.", "An instability between the calculated wavevectors could be missed, as could a weak one to a uniform strain.", "The Debye temperature is that of a Debye spectrum with the same mean frequency, and can lie far from the usual one, which rests on the sound waves.", "The dispersion's lines are in the reciprocal axes of the conventional cell, and run from Γ up to the wave that doubles the primitive cell. A point with * is interpolated, which is least sure for the lowest branches, and can make a real mode imaginary. At ζ = 0 the longitudinal modes have their shift for that direction.", "Wavevectors q are in the reciprocal axes of the conventional cell.", "The remaining notes are on the crystal's structure and ground state.", "The gap in r²SCAN is typically 20 to 30% too narrow, by our tests."], "structure": {"cell": {"a": 3.793, "b": 11.369, "c": 5.44}, "sites": [["Al", "1a", 0, 0, 0], ["Al", "2g", 0, 0.3432, 0.0155], ["Al", "2h", 0.5, 0.171, 0.5041], ["P", "1c", 0.5, 0, 0.2571], ["P", "2g", 0, 0.1739, 0.7588], ["S", "1b", 0, 0.5, 0.7837], ["S", "2h", 0.5, 0.336, 0.2645]], "relaxed_in": "r²SCAN", "starting_structure": "a calculated one from the Alexandria database"}, "values": {"has_imaginary_modes": false, "highest_frequency_cm-1": 555, "optical_frequencies_at_gamma_cm-1": [78, 88, 102, 124, 146, 151, 155, 156, 162, 207, 221, 221, 273, 342, 355, 356, 358, 389, 400, 417, 424, 434, 435, 439, 440, 448, 456, 460, 509, 526], "highest_longitudinal_frequency_at_gamma_cm-1": 555, "frequencies_at_zone_boundary_cm-1": {"q = (0, 1/2, 0)": [31, 46, 56, 77, 84, 101, 124, 126, 149, 156, 162, 181, 198, 204, 221, 287, 332, 355, 356, 356, 401, 401, 420, 424, 434, 437, 439, 444, 448, 453, 488, 512, 555], "q = (0, 0, 1/2)": [77, 91, 101, 108, 110, 110, 121, 122, 129, 131, 141, 144, 168, 236, 265, 291, 321, 321, 355, 357, 412, 413, 428, 430, 436, 438, 440, 443, 445, 466, 481, 513, 520], "q = (0, 1/2, 1/2)": [78, 94, 101, 106, 112, 121, 124, 124, 125, 128, 138, 156, 176, 238, 247, 266, 330, 341, 355, 357, 408, 416, 427, 430, 430, 434, 440, 443, 462, 466, 471, 515, 517], "q = (1/2, 0, 1/2)": [103, 108, 108, 117, 151, 151, 163, 164, 173, 198, 203, 204, 206, 318, 320, 335, 337, 339, 364, 374, 374, 401, 404, 423, 424, 424, 428, 430, 433, 436, 444, 481, 489], "q = (1/2, 1/2, 1/2)": [116, 122, 124, 125, 132, 149, 161, 166, 178, 179, 200, 202, 207, 320, 322, 332, 333, 341, 370, 372, 375, 392, 404, 421, 427, 427, 427, 428, 433, 435, 445, 480, 491], "q = (1/2, 0, 0)": [116, 129, 136, 138, 153, 156, 163, 164, 169, 179, 181, 187, 195, 284, 293, 307, 340, 345, 376, 377, 392, 402, 421, 423, 427, 427, 437, 437, 441, 442, 451, 483, 490], "q = (1/2, 1/2, 0)": [125, 141, 141, 151, 152, 154, 156, 159, 162, 181, 183, 186, 192, 274, 289, 304, 346, 346, 376, 377, 397, 400, 420, 422, 427, 427, 435, 436, 440, 445, 449, 483, 490]}, "dispersion_cm-1": {"(ζ, 0, 0)": {"ζ = 0": [0, 0, 0, 78, 91, 102, 126, 146, 151, 155, 156, 162, 207, 221, 221, 273, 342, 356, 358, 377, 389, 400, 417, 424, 435, 435, 439, 439, 456, 460, 502, 509, 526], "ζ = 1/4*": [66, 100, 120, 123, 141, 143, 146, 152, 166, 181, 195, 198, 201, 217, 250, 288, 336, 340, 373, 379, 386, 393, 416, 417, 427, 430, 433, 435, 448, 459, 481, 495, 509], "ζ = 1/2": [116, 129, 136, 138, 153, 156, 163, 164, 169, 179, 181, 187, 195, 284, 293, 307, 340, 345, 376, 377, 392, 402, 421, 423, 427, 427, 437, 437, 441, 442, 451, 483, 490]}, "(0, ζ, 0)": {"ζ = 0": [0, 0, 0, 78, 88, 102, 124, 146, 151, 155, 158, 162, 208, 221, 222, 273, 342, 355, 356, 358, 391, 400, 418, 424, 435, 439, 439, 443, 448, 456, 494, 509, 555], "ζ = 1/4*": [19, 28, 51, 66, 93, 96, 124, 138, 150, 155, 158, 173, 202, 213, 221, 280, 337, 355, 356, 357, 394, 402, 419, 424, 435, 438, 439, 444, 448, 454, 491, 510, 555], "ζ = 1/2": [31, 46, 56, 77, 84, 101, 124, 126, 149, 156, 162, 181, 198, 204, 221, 287, 332, 355, 356, 356, 401, 401, 420, 424, 434, 437, 439, 444, 448, 453, 488, 512, 555]}, "(0, 0, ζ)": {"ζ = 0": [0, 0, 0, 78, 88, 102, 124, 147, 151, 155, 156, 162, 207, 221, 223, 273, 342, 355, 356, 359, 389, 401, 417, 424, 435, 437, 439, 448, 455, 460, 485, 524, 526], "ζ = 1/4*": [55, 57, 87, 89, 90, 101, 114, 118, 142, 145, 153, 176, 178, 216, 262, 297, 318, 330, 355, 356, 403, 420, 423, 426, 436, 436, 441, 445, 453, 453, 486, 519, 522], "ζ = 1/2": [77, 91, 101, 108, 110, 110, 121, 122, 129, 131, 141, 144, 168, 236, 265, 291, 321, 321, 355, 357, 412, 413, 428, 430, 436, 438, 440, 443, 445, 466, 481, 513, 520]}}, "density_of_states": {"bin_width_cm-1": 40, "percent_of_modes": [0, 2, 8, 15, 12, 5, 3, 5, 6, 9, 20, 10, 6, 1]}, "mean_frequency_cm-1": 297, "mean_frequency_by_element_cm-1": {"Al": 317, "P": 312, "S": 250}, "debye_temperature_of_the_mean_frequency_K": 571, "widest_gap_cm-1": 0, "zero_point_energy_meV_per_atom": 55.3, "vibrational_free_energy_meV_per_atom": {"50 K": 55, "100 K": 54, "200 K": 43, "298 K": 25, "600 K": -70, "1000 K": -253}, "vibrational_entropy_J_per_K_mol_atoms": {"50 K": 1.3, "100 K": 5.3, "200 K": 14.2, "298 K": 21.8, "600 K": 37.5, "1000 K": 49.8}, "isochoric_heat_capacity_J_per_K_mol_atoms": {"50 K": 3.2, "100 K": 8.9, "200 K": 17.0, "298 K": 20.6, "600 K": 23.7, "1000 K": 24.5}, "isochoric_specific_heat_at_298_K_J_per_g_K": 0.699, "mean_on_site_force_constant_N_per_m": {"Al": 191, "P": 209, "S": 151}, "rms_displacement_along_one_axis_at_298_K_Å": {"Al": 0.09, "P": 0.084, "S": 0.099}, "rms_displacement_along_one_axis_at_0_K_Å": {"Al": 0.052, "P": 0.048, "S": 0.054}, "rms_displacement_by_axis_at_298_K_Å": {"Al": {"a": 0.089, "b": 0.089, "c": 0.092}, "P": {"a": 0.082, "b": 0.085, "c": 0.084}, "S": {"a": 0.107, "b": 0.094, "c": 0.096}}}, "ground_state": {"method": "r²SCAN", "program": "dft", "energy_above_hull_meV_per_atom": 11, "magnetic_order": "none"}, "notes_on_the_results": {"notes": ["The zone's boundary is listed only where a wave doubles the cell. The softest mode there has 46% of its kinetic energy on Al, 37% on P and 17% on S, and moves the atoms mostly along a.", "The spectrum has no gap wider than 6 cm⁻¹."]}, "run_times": {"this_property": ["r²SCAN single point (11 atoms, 128 k-points): 15 s on 4 vCPUs (AMD EPYC).", "r²SCAN single point, 126 runs: from 7 s (11 atoms, 128 k-points) to 32 s (44 atoms, 32 k-points) on 16 vCPUs (AMD EPYC), summing to 32 min.", "r²SCAN DFPT permittivity and Born charges with their ground state (11 atoms, 64 k-points, further k-points of its own for the field's response): 18 s on 16 vCPUs (AMD EPYC).", "phonopy, phonon spectrum and thermal properties from given force constants (11 atoms): 3 s on 4 vCPUs (AMD EPYC).", "phonopy, phonon density of states from given force constants (11 atoms): 2 s on 4 vCPUs (AMD EPYC).", "phonopy, phonon dispersion from given force constants (11 atoms): 2 s on 4 vCPUs (AMD EPYC).", "Together these used 8.7 vCPU-hours."]}}